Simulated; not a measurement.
{"formula": "Na2B12H12", "space_group": "P2_1/c", "property": "refractive index and optical absorption", "method": {"name": "r²SCAN by independent particles, moved to HSE06's gap, without excitons, local fields, phonons or spin–orbit coupling", "program": "dft", "known_error": "In our tests on 54 crystals with direct gaps over 1.2 eV, it missed the refractive index measured below the gap by 3% on average, while Abbe numbers were about a quarter too high, and absorption near the edge was often only half the measured."}, "notes": ["The onsets share the error of HSE06's gap. In our tests on 19 crystals other than halides to which it gave over 6 eV, HSE06 missed the measured gap, mostly an edge of absorption, by 0.65 eV on average, and was usually too narrow.", "The remaining notes are on the crystal's structure and ground state.", "The gap in r²SCAN is typically 20 to 30% too narrow, by our tests."], "caution": "The crystal's structure or ground state is in some doubt; see the notes after the results.", "values": {"refractive_index_at_long_wavelengths": 1.74, "electronic_permittivity": 3.02, "refractive_index_at_589_nm": 1.77, "refractive_index_at_589_nm_by_polarisation": {"at 10° from a": 1.76, "along b": 1.77, "nearly perpendicular to the ab plane": 1.77}, "birefringence_at_long_wavelengths": 0.015, "birefringence_at_589_nm": 0.016, "abbe_number": 42, "onset_of_direct_absorption_at_1_per_μm_eV": 7.42, "onset_above_band_gap_eV": 0.66, "onset_of_direct_absorption_at_10_per_μm_eV": 7.68, "direct_absorption_at_589_nm_per_μm": 0, "efficiency_of_an_ideal_solar_cell_0.5_μm_thick_by_direct_absorption_percent": 0.0}, "structure": {"cell": {"a": 7.05, "b": 10.478, "c": 9.389, "beta": 132.5}, "sites": [["Na", "4e", 0.1167, 0.1852, 0.4761], ["B", "4e", 0.2098, 0.0278, 0.7799], ["B", "4e", 0.2716, 0.0604, 0.9928], ["B", "4e", 0.2606, 0.6001, 0.4265], ["B", "4e", 0.4196, 0.1546, 0.933], ["B", "4e", 0.4005, 0.6051, 0.3249], ["B", "4e", 0.5012, 0.5515, 0.6712], ["H", "4e", 0.0008, 0.0478, 0.6244], ["H", "4e", 0.1071, 0.0993, 0.9871], ["H", "4e", 0.0906, 0.671, 0.3737], ["H", "4e", 0.3649, 0.2357, 0.3852], ["H", "4e", 0.3319, 0.6793, 0.2011], ["H", "4e", 0.4959, 0.5861, 0.79]], "relaxed_in": "r²SCAN", "starting_structure": "a measured one from the Crystallography Open Database"}, "ground_state": {"method": "r²SCAN", "program": "dft", "energy_above_hull_meV_per_atom": 0, "magnetic_order": "none"}, "notes_on_the_results": {"notes": ["Every transition is moved up by 0.68 eV, which makes the least direct gap 6.83 eV, as in HSE06. The band gap in HSE06 is 6.76 eV, and without phonons nothing is absorbed between the two.", "The transition across r²SCAN's least direct gap, at Γ, is weak: its Kane energy 2|p|²/m is 0.02 eV, as a mean over polarisations. That is summed over the 4 transitions within about 0.03 eV of the lowest. The first transition at that point whose mean Kane energy is 1 eV or more lies 0.87 eV higher.", "Direct absorption that is under 1 per μm, but can still matter in a thick piece, begins at the least direct gap of 6.83 eV.", "Some polarisation reaches 1 per μm at 7.38 eV, and at 7.47 eV all of them do, a spread of 0.09 eV. The first polarisation lies at 4° from a and the last nearly perpendicular to the ab plane, 88° apart.", "Up to 14 eV, the mean ε₂, smoothed, has peaks of 11 at 8.3 eV and 6.3 at 10.4 eV.", "The remaining notes are on the crystal's structure and ground state.", "Learned potentials relaxed some other structures of this formula and put them higher, and DFT didn't calculate them, so one may still be lower."]}, "run_times": {"this_property": ["HSE06 single point with band energies (52 atoms, 12 k-points, bands at 8 k-points): 40 s on 16 vCPUs (AMD EPYC).", "r²SCAN single point with independent-particle optics, 2 runs (52 atoms, 36 k-points): 15 s (1 k-point for the optics, 91 empty bands) and 5.0 min (132 empty bands) on 16 vCPUs (AMD EPYC).", "Together these used 95 vCPU-minutes."]}}